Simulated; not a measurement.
{"formula": "MoTeSe", "space_group": "R3m", "property": "band gap under pressure", "method": {"name": "r²SCAN+rVV10, from cells of slightly less and more volume with the shape and atoms relaxed, at 0 K", "program": "dft", "known_error": "In our tests of r²SCAN on nine mostly stiff crystals without moments, the gap's dE/d ln V was on average 1.0 eV from the measured one and its dE/dP 7 meV per GPa, though a soft crystal's error per GPa can be many times that."}, "notes": ["Its molecules, chains or layers are only weakly bound to one another, so the modulus, and any slope per GPa, is rough.", "The slopes leave out spin–orbit coupling, which can change them.", "The remaining notes are on the crystal's structure and ground state.", "Without spin–orbit coupling, a narrow gap in r²SCAN+rVV10 of a compound of Sb, Te, Hg or Tl can be too wide as well as too narrow."], "values": {"gap_slope_with_pressure_meV_per_GPa": -85.6, "gap_slope_with_log_volume_eV": 3.1, "least_direct_gap_slope_with_log_volume_eV": -1.02, "hydrostatic_bulk_modulus_GPa": 36.2}, "structure": {"cell": {"a": 3.426, "c": 20.349}, "sites": [["Mo", "3a", 0, 0, 0], ["Te", "3a", 0, 0, 0.4245], ["Se", "3a", 0, 0, 0.2547]], "relaxed_in": "r²SCAN+rVV10", "starting_structure": "a calculated one from the Open Quantum Materials Database"}, "ground_state": {"method": "r²SCAN+rVV10", "program": "dft", "energy_above_hull_meV_per_atom": 25, "band_gap_eV": 0.83, "band_gap_with_spin_orbit_eV": 0.81, "magnetic_order": "none"}, "notes_on_the_results": {"notes": ["With 2% less and more volume (steps of 0.02 in ln V), and the shape and atoms relaxed, the pressure changes by +0.81 and −0.64 GPa, which is a bulk modulus of 36.2 GPa. Each 1% of volume changes a by 0.12% and c by 0.75%.", "The r²SCAN+rVV10 gap changes by −64 meV when squeezed and by +60 meV when stretched, so dE/d ln V is 3.10 eV and dE/dP is −85.6 meV per GPa.", "The least direct gap changes by +20 meV when squeezed and by −21 meV when stretched, so its dE/d ln V is −1.02 eV and its dE/dP is 28.1 meV per GPa."]}, "run_times": {"this_property": ["r²SCAN+rVV10 relaxation in a fixed cell, 5 runs (3 atoms, 578 k-points): from 9 s (1 step) to 18 s (5 steps) on 4 vCPUs (AMD EPYC), summing to 66 s.", "r²SCAN+rVV10 single point with band energies, 3 runs (3 atoms, 432 k-points, bands at 59 k-points): 7 to 10 s each on 4 vCPUs (AMD EPYC), summing to 26 s.", "Together these used 6.1 vCPU-minutes."]}}